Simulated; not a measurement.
{"title": "H* + H* → H₂(g), at neighbouring atoms of two dimers in one row (Ge–H and Ge–H) on H-covered Si(001)-2×1, with its top layer of Ge", "sort": "recombinative desorption", "process": "epitaxy on Si from the vapour, or its doping, pretreatment or contamination", "equation": "H* + H* → H₂(g)", "surface": "H-covered Si(001)-2×1, with its top layer of Ge: rows of dimers, eight to a cell. Each dangling bond bears H. The site is neighbouring atoms of two dimers in one row (Ge and Ge), which each bear H. In the equation, * marks a group on the surface.", "series": [{"series": "recombinative desorption, as the top layers change (reaction: H* + H* → H₂(g); crystal: Si; face: (001)-2×1; cover of the other sites: H; site: neighbouring atoms of two dimers in one row)", "what_changes": "the top layers", "here": "with its top layer of Ge, at neighbouring atoms of two dimers in one row (Ge–H and Ge–H)"}, {"series": "recombinative desorption, as the site changes (reaction: H* + H* → H₂(g); crystal: Si; face: (001)-2×1; cover of the other sites: H; top layers: with its top layer of Ge)", "what_changes": "the site", "here": "at neighbouring atoms of two dimers in one row (Ge–H and Ge–H)"}, {"series": "recombinative desorption, as the cover of the other sites changes (reaction: H* + H* → H₂(g); crystal: Si; face: (001)-2×1; top layers: with its top layer of Ge; at neighbouring atoms of two dimers in one row (Ge–H and Ge–H))", "what_changes": "the cover of the other sites", "here": "H"}, {"series": "recombinative desorption, as the reaction changes (crystal: Si; face: (001)-2×1; cover of the other sites: H; site: neighbouring atoms of two dimers in one row; top layers: with its top layer of Ge)", "what_changes": "the reaction", "here": "H* + H* → H₂(g), at neighbouring atoms of two dimers in one row (Ge–H and Ge–H)"}], "method": {"slab": "The slab has 7 atomic layers, and was built at the bulk's r²SCAN+rVV10 lattice constants. Its lowest two layers are held, as is the underside's ending of H. The top's reconstruction and cover were chosen, and weren't tested against others. For this record DFT relaxed all but the 64 held atoms of the slab's 160 (Ge₁₆Si₉₆H₄₈), in a periodic cell of 15.37 by 15.37 Å at 90° (2.36 nm²) that is 22.5 Å high.", "dft": "Plane-wave PAW DFT in our DFT code, with a cutoff of 510 eV (around which the plane waves fade out), the single k-point (0.25, 0.25), Gaussian smearing of 0.02 eV and a dipole correction. Each gas is one molecule in a box, at the same cutoff. Structures were converged on r²SCAN+rVV10's own forces, to 0.03 eV/Å unless a doubt says otherwise, by our optimiser, in which a learned potential only chooses the next point. Each energy is then a single point with a search for lower electronic states, magnetic ones included. The values in HSE06-D3(BJ), rev-vdW-DF2 and RPBE are such single points on r²SCAN+rVV10's structures, and not those methods' own minima or saddles. RPBE has no dispersion term, so can put a state that dispersion binds, as it does a large adsorbed molecule, far too high.", "search": "Paths were searched with the potential PET-MAD (PET-MAD-S 1.6, learned from r²SCAN without spin), with D3(BJ) added. From 1 choice of reacting atoms it relaxed 95 poses with the bonds half made, tried to climb from 1 of them to saddles, and drove the bonds from 10 other starts, and found 11 paths, repeats included. One of the lowest paths was then tried in DFT. Each saddle has a negative curvature in DFT, and was followed down on both sides. A lower path, or another reaction altogether, may exist.", "zero_point_terms": "They are harmonic, from the vibrations of 11 atoms at and around the reacting bonds, with all the others held. Each is for r²SCAN+rVV10's own states, and needn't suit a method whose value is between others."}, "known_errors": ["This sort of step missed our check against measurements. Against 6 measured barriers to the desorption of H₂ from Si, Ge and diamond, and of HCl and HBr from Ge, with zero-point terms added and the lowest of our mechanisms for each, r²SCAN+rVV10 was off by 0.33 eV on average (15% of their mean size), and too high in 4. On the same structures the error was 0.34 eV (15%) in HSE06-D3(BJ), 0.43 eV (19%) in rev-vdW-DF2, 0.49 eV (21%) in RPBE. Of 8 differences over 0.3 eV between those cases, r²SCAN+rVV10 had the right sign in 8, and was off by 0.63 eV (39%) on average. Most of the references rest on desorption peaks with an assumed prefactor, and are uncertain by about 15%. The largest misses, on diamond, are each for one mechanism. ", "In 94 random steps of this kind, a second search with two to four times the tries found a path more than 0.1 eV lower, or one with no barrier, in 6, where barriers averaged 1.0 eV. Six slower ones hadn't ended, and neither search can find a mechanism that wasn't among its routes.", "On our structures, mostly of non-metals, VASP's single points repeated 133 of r²SCAN+rVV10's barriers to 0.008 eV on average (1% of their mean size), and 159 reaction energies to 0.012 eV (1%). A finer k-mesh moved such values by under 0.01 eV on average (under 1%), and by 0.17 eV at most.", "Energies are electronic ones, extrapolated to no smearing, with no zero-point, thermal or entropy terms and no spin–orbit coupling. They hold for this slab and coverage, and the slab's size wasn't varied for this case."], "reacting_bonds": {"site_and_mechanism": "the two groups join and leave", "bonds_to_form": ["H159–H160"], "bonds_to_break": ["Ge11–H159", "Ge15–H160"]}, "outcome": "One saddle was found on the path.", "values": [{"quantity": "barrier", "definition": "The energy of the saddle less that of the surface before the step.", "eV": {"r²SCAN+rVV10": 1.7, "HSE06-D3(BJ)": 1.73, "rev-vdW-DF2": 1.36, "RPBE": 1.41}, "agreement": "The slab's 3 methods with dispersion span 0.37 eV, or 22% of r²SCAN+rVV10's value.", "zero_point_term_to_add_eV": {"r²SCAN+rVV10": -0.07}}, {"quantity": "reverse barrier", "definition": "The energy of the saddle less that of the path's end.", "eV": {"r²SCAN+rVV10": 0.02, "HSE06-D3(BJ)": 0.03, "rev-vdW-DF2": -0.05, "RPBE": 0.0}, "agreement": "The slab's 3 methods with dispersion lie on both sides of zero, and span 0.08 eV.", "zero_point_term_to_add_eV": {"r²SCAN+rVV10": 0.02}}, {"quantity": "largest rise", "definition": "Each method's own largest rise from one state to a later one, between the reactants and the products, among the states that it calculated. In r²SCAN+rVV10 it's from the surface before the step to the products apart.", "eV": {"r²SCAN+rVV10": 1.73, "HSE06-D3(BJ)": 1.78, "rev-vdW-DF2": 1.53, "RPBE": 1.41}, "agreement": "The slab's 3 methods with dispersion span 0.25 eV, or 14% of r²SCAN+rVV10's value.", "zero_point_term_to_add_eV": {"r²SCAN+rVV10": -0.14}}, {"quantity": "reaction energy", "definition": "The energy of the products apart less that of the surface before the step. It's negative where the step releases energy. The surface after is the lowest of 3 relaxed forms.", "eV": {"r²SCAN+rVV10": 1.73, "HSE06-D3(BJ)": 1.78, "rev-vdW-DF2": 1.53, "RPBE": 1.39}, "agreement": "The slab's 3 methods with dispersion agree on the sign, and span 0.25 eV, or 14% of r²SCAN+rVV10's value. RPBE, without dispersion, has the same sign as r²SCAN+rVV10.", "zero_point_term_to_add_eV": {"r²SCAN+rVV10": -0.14}}, {"quantity": "reaction energy before anything leaves", "definition": "The energy of the path's end less that of the surface before the step.", "eV": {"r²SCAN+rVV10": 1.67, "HSE06-D3(BJ)": 1.7, "rev-vdW-DF2": 1.41, "RPBE": 1.4}, "agreement": "The slab's 3 methods with dispersion agree on the sign, and span 0.29 eV, or 17% of r²SCAN+rVV10's value. RPBE, without dispersion, has the same sign as r²SCAN+rVV10.", "zero_point_term_to_add_eV": {"r²SCAN+rVV10": -0.09}}, {"quantity": "desorption energy of what leaves", "definition": "The energy of the products apart less that of the path's end. It includes the surface's relaxation afterwards, and no barrier to it was searched for.", "eV": {"r²SCAN+rVV10": 0.05, "HSE06-D3(BJ)": 0.08, "rev-vdW-DF2": 0.12, "RPBE": -0.01}, "agreement": "The slab's 3 methods with dispersion agree on the sign, and span 0.07 eV.", "zero_point_term_to_add_eV": {"r²SCAN+rVV10": -0.04}}], "rate_constants": {"about": "log₁₀ of rates in s⁻¹ over one saddle at one site, by harmonic transition-state theory. Each takes its method's energies, and r²SCAN+rVV10's quantum vibrations of the atoms that the zero-point terms cover, with those under 50 cm⁻¹ raised to that. The spread is that of the methods with dispersion. It isn't the whole error, since tunnelling, other paths, anharmonic motion and the other atoms' entropy are left out. None is given where a barrier is too low for the theory, or from a molecule that the method binds by under 3kT. They haven't been checked against measurements, and aren't rates of growth or etching.", "tables": [{"of": "From the surface before the step over the saddle.", "rates": [{"celsius": 400, "log10_per_second": {"r²SCAN+rVV10": 1.7, "HSE06-D3(BJ)": 1.5, "rev-vdW-DF2": 4.3, "RPBE": 3.9}, "spread_in_decades": 2.8}, {"celsius": 600, "log10_per_second": {"r²SCAN+rVV10": 4.6, "HSE06-D3(BJ)": 4.4, "rev-vdW-DF2": 6.6, "RPBE": 6.3}, "spread_in_decades": 2.2}, {"celsius": 800, "log10_per_second": {"r²SCAN+rVV10": 6.5, "HSE06-D3(BJ)": 6.3, "rev-vdW-DF2": 8.1, "RPBE": 7.9}, "spread_in_decades": 1.8}, {"celsius": 1000, "log10_per_second": {"r²SCAN+rVV10": 7.8, "HSE06-D3(BJ)": 7.6, "rev-vdW-DF2": 9.1, "RPBE": 8.9}, "spread_in_decades": 1.5}]}]}, "notes": ["In rev-vdW-DF2 the atoms' moments differ much from r²SCAN+rVV10's in the path's end."], "states": {"about": "All of these are r²SCAN+rVV10's, unless a key names another method. An atom's number is its place in the cell, and a bonded neighbour is any atom within about 1.3 times the sum of the covalent radii, which at a saddle can be a mere contact. Energies count from the surface before the step, with any arriving gas far away. An imaginary wavenumber is from DFT's curvature along a direction that the optimiser's model gave, so its size is a lower limit. Stiff vibrations are the harmonic ones above 1300 cm⁻¹, of the atoms around the reacting bonds alone. Bader's charges are left out where their basins were doubtful, and on a slab with covalent bonds between like atoms, where their signs can mislead. Löwdin's are on another scale, and are too positive by the electrons that their orbitals miss, as their mean shows. Atoms' moments are Hirshfeld's. A slab's gap and edges are those of the whole thin slab at its k-points, surface states and underside included, so they aren't the material's own. Those points omit Γ, so they can overstate even the slab's gap, and serve only to compare states. Where a molecule has no bound empty level, its LUMO is a state of its box. The dipole is the whole cell's, and is positive where its positive end is on top.", "in_order": [{"state": "the surface before the step", "is": "a minimum", "energy_eV": 0.0, "lengths_Å": {"H159–H160": 3.84, "Ge11–H159": 1.54, "Ge15–H160": 1.54}, "stiff_vibrations_per_cm": [2061, 2064, 2066, 2071], "bonded_neighbours_Å": {"Ge11": "H159 1.54, Si23 2.38, Si27 2.38, Ge12 2.49", "Ge15": "H160 1.54, Si31 2.38, Si27 2.38, Ge16 2.49", "H159": "Ge11 1.54", "H160": "Ge15 1.54"}, "loewdin_charges_e": {"Ge11": 0.05, "Ge15": 0.05, "H159": -0.01, "H160": -0.01, "mean of all atoms": 0.04}, "gap_eV": {"r²SCAN+rVV10": 2.01, "HSE06-D3(BJ)": 2.47}, "band_edges_from_the_vacuum_eV": {"r²SCAN+rVV10": {"highest_filled": -5.29, "lowest_empty": -3.28}, "HSE06-D3(BJ)": {"highest_filled": -5.52, "lowest_empty": -3.05}}, "dipole_e_Å": 0.25}, {"state": "the path's start", "is": "a minimum", "energy_eV": 0.0, "lengths_Å": {"H159–H160": 3.83, "Ge11–H159": 1.54, "Ge15–H160": 1.54}}, {"state": "the saddle", "is": "a saddle", "energy_eV": 1.7, "lengths_Å": {"H159–H160": 0.79, "Ge11–H159": 2.34, "Ge15–H160": 2.35}, "angles_deg": {"Ge11–H159–H160": 129, "Ge15–H160–H159": 129}, "imaginary_wavenumber_per_cm": 228, "stiff_vibrations_per_cm": [2062, 2066, 3392], "bonded_neighbours_Å": {"Ge11": "Si27 2.37, Si23 2.39, Ge12 2.51", "Ge15": "Si27 2.36, Si31 2.39, Ge16 2.51", "H159": "H160 0.79", "H160": "H159 0.79"}, "loewdin_charges_e": {"Ge11": -0.03, "Ge15": -0.03, "H159": 0.02, "H160": 0.02, "mean of all atoms": 0.04}, "moments_muB": {"cell": 0.0, "Ge15": -0.21, "Ge11": 0.21}, "gap_eV": {"r²SCAN+rVV10": 1.08, "HSE06-D3(BJ)": 1.42}, "dipole_e_Å": 0.22}, {"state": "the path's end", "is": "a minimum", "energy_eV": 1.67, "lengths_Å": {"H159–H160": 0.75, "Ge11–H159": 2.93, "Ge15–H160": 2.94}, "stiff_vibrations_per_cm": [2062, 2066, 4273], "bonded_neighbours_Å": {"Ge11": "Si27 2.37, Si23 2.38, Ge12 2.51", "Ge15": "Si27 2.37, Si31 2.38, Ge16 2.51", "H159": "H160 0.75", "H160": "H159 0.75"}, "loewdin_charges_e": {"Ge11": -0.03, "Ge15": -0.03, "H159": 0.03, "H160": 0.03, "mean of all atoms": 0.04}, "moments_muB": {"cell": 0.0, "Ge15": -0.45, "Ge11": 0.45}, "gap_eV": {"r²SCAN+rVV10": 1.06, "HSE06-D3(BJ)": 1.41}, "dipole_e_Å": 0.23}, {"state": "the surface after the step", "is": "a minimum", "stiff_vibrations_per_cm": [2063, 2067], "bonded_neighbours_Å": {"Ge11": "Si27 2.38, Si23 2.38, Ge12 2.51", "Ge15": "Si27 2.38, Si31 2.38, Ge16 2.51"}, "loewdin_charges_e": {"Ge11": -0.02, "Ge15": -0.02, "mean of all atoms": 0.04}, "moments_muB": {"cell": 0.0, "Ge15": -0.51, "Ge11": 0.51}, "gap_eV": {"r²SCAN+rVV10": 1.04, "HSE06-D3(BJ)": 1.39}, "band_edges_from_the_vacuum_eV": {"r²SCAN+rVV10": {"highest_filled": -5.11, "lowest_empty": -4.07}, "HSE06-D3(BJ)": {"highest_filled": -5.26, "lowest_empty": -3.87}}, "dipole_e_Å": 0.22}, {"state": "the leaving gas", "is": "a molecule of H₂", "lengths_Å": {"H159–H160": 0.74}, "stiff_vibrations_per_cm": [4430], "bonded_neighbours_Å": {"H159": "H160 0.74", "H160": "H159 0.74"}, "loewdin_charges_e": {"H159": 0.04, "H160": 0.04, "mean of all atoms": 0.04}, "homo_lumo_gap_eV": {"r²SCAN+rVV10": 10.91, "HSE06-D3(BJ)": 11.49}}]}, "structures": {"about": "Positions in Å of the reacting groups and the atoms that hold them, with the vacuum along +z. The slab is periodic in its plane, so two bonded atoms may be printed a cell apart. The minima and saddles are r²SCAN+rVV10's.", "the path's start": "Ge11 8.36 7.69 15.04; Ge12 10.85 7.69 15.04; Ge15 8.36 11.53 15.04; Ge16 10.85 11.53 15.04; Si23 7.78 5.77 13.76; Si27 7.79 9.61 13.76; Si31 7.78 13.45 13.76; H159 7.80 7.69 16.46; H160 7.80 11.53 16.46", "the saddle": "Ge11 8.37 7.73 15.02; Ge12 10.87 7.69 15.03; Ge15 8.37 11.49 15.01; Ge16 10.88 11.53 15.03; Si23 7.77 5.77 13.78; Si27 7.76 9.61 13.72; Si31 7.77 13.45 13.78; H159 7.99 9.22 16.79; H160 7.99 10.01 16.79", "the path's end": "Ge11 8.37 7.68 15.02; Ge12 10.87 7.68 15.03; Ge15 8.37 11.54 15.02; Ge16 10.87 11.54 15.03; Si23 7.78 5.76 13.75; Si27 7.75 9.61 13.79; Si31 7.78 13.46 13.75; H159 7.99 9.23 17.48; H160 7.99 9.98 17.48"}, "run_times": ["relaxations with the learned potential PET-MAD and D3(BJ) (160 atoms): 19 s on 8 vCPUs (Intel Xeon).", "search for the step's paths with the learned potential PET-MAD and D3(BJ) (160 atoms): 946 s on 16 vCPUs (AMD EPYC).", "r²SCAN+rVV10 relaxation in our DFT code, with the learned potential PET-MAD choosing the steps, 4 runs (158 to 160 atoms): 41 to 214 s each on 16 vCPUs (AMD EPYC).", "r²SCAN+rVV10 single point in our DFT code, with a search for lower electronic states, 8 runs (158 to 160 atoms): 87 to 269 s each on 16 vCPUs (AMD EPYC).", "r²SCAN+rVV10 search for saddles and their ends in our DFT code, with the learned potential PET-MAD choosing the steps (160 atoms): 1,245 s on 16 vCPUs (AMD EPYC).", "r²SCAN+rVV10 relaxation of a molecule in our DFT code, with the learned potential PET-MAD choosing the steps (2 atoms): 16 s on 8 vCPUs (AMD EPYC).", "r²SCAN+rVV10 single point of a molecule in our DFT code, with a search for lower electronic states (2 atoms): 13 s on 8 vCPUs (AMD EPYC).", "rev-vdW-DF2 single point of a molecule in our DFT code, with a search for lower electronic states (2 atoms): 11 s on 8 vCPUs (AMD EPYC).", "RPBE single point of a molecule in our DFT code, with a search for lower electronic states (2 atoms): 7 s on 8 vCPUs (AMD EPYC).", "HSE06-D3(BJ) single point of a molecule in our DFT code, with a search for lower electronic states (2 atoms): 12 s on 8 vCPUs (AMD EPYC).", "rev-vdW-DF2 single point in our DFT code, with a search for lower electronic states (160 atoms): 55 s on 16 vCPUs (AMD EPYC).", "RPBE single point in our DFT code, with a search for lower electronic states (160 atoms): 45 s on 16 vCPUs (AMD EPYC).", "HSE06-D3(BJ) single point in our DFT code, with a search for lower electronic states (160 atoms): 21 s on one H200.", "rev-vdW-DF2 single points on 3 structures in our DFT code, with a search for lower electronic states (160 atoms): 500 s on 16 vCPUs (AMD EPYC).", "RPBE single points on 3 structures in our DFT code, with a search for lower electronic states (160 atoms): 315 s on 16 vCPUs (AMD EPYC).", "HSE06-D3(BJ) single points on 3 structures in our DFT code, with a search for lower electronic states (160 atoms): 78 s on one H200.", "r²SCAN+rVV10 force constants by finite differences in our DFT code, 4 runs (158 to 160 atoms): 641 to 2,932 s each on 16 vCPUs (AMD EPYC).", "r²SCAN+rVV10 force constants by finite differences in our DFT code (2 atoms): 19 s on 8 vCPUs (AMD EPYC)."]}